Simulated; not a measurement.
{"formula": "La2AgGaSe5", "space_group": "Cmc2_1", "property": "phonon spectrum", "method": {"name": "harmonic phonons by finite displacements in r²SCAN+rVV10", "program": "The DFT code for the forces and phonopy 4.13 for the interpolation, with our own scripts for the force constants and sums", "known_error": "In our tests of r²SCAN on insulators without moments, the highest optical frequency at Γ, without any longitudinal shift, was typically 1.3% from the measured one (91 crystals) and the entropy at 298 K 1.2% (62), with nine in ten within about 6 and 4%, but one soft polar mode was 30% too low."}, "notes": ["The force constants are from frozen waves at 6 distinct wavevectors, on a superlattice that is at least 8 Å across.", "The LO–TO splitting is from Born charges and ε∞ found by perturbation theory with r²SCAN.", "The optical frequencies at Γ are without the shift of the longitudinal modes.", "On a superlattice under 10 Å across the displacements may be off by 5% or more, since it has few of the long waves on which they rest.", "The sums over the modes are given whether or not the crystal survives to each temperature, and leave out anharmonicity and thermal expansion.", "An instability between the calculated wavevectors could be missed, as could a weak one to a uniform strain.", "The Debye temperature is that of a Debye spectrum with the same mean frequency, and can lie far from the usual one, which rests on the sound waves.", "The dispersion's lines are in the reciprocal axes of the conventional cell, and run from Γ up to the wave that doubles the primitive cell. A point with * is interpolated, which is least sure for the lowest branches, and can make a real mode imaginary. At ζ = 0 the longitudinal modes have their shift for that direction. On a superlattice under 10 Å across, a low mode with * can be off by half or more, as one was in our test of HfVGe.", "Wavevectors q are in the reciprocal axes of the conventional cell. After ≡ comes the shortest equivalent one.", "The remaining notes are on the crystal's structure and ground state.", "r²SCAN+rVV10 puts Cu's and Ag's filled d levels too high, so such a compound's gap is typically 0.6 to 1.1 eV too narrow, and can close."], "structure": {"cell": {"a": 4.09, "b": 18.306, "c": 11.898}, "sites": [["Ag", "4a", 0, 0.2245, 0], ["La", "4a", 0, 0.1214, 0.3393], ["La", "4a", 0, 0.1277, 0.7219], ["Ga", "4a", 0, 0.4315, 0.5717], ["Se", "4a", 0, 0.0409, 0.9642], ["Se", "4a", 0, 0.2909, 0.348], ["Se", "4a", 0, 0.3157, 0.6658], ["Se", "4a", 0, 0.3671, 0.0267], ["Se", "4a", 0, 0.4979, 0.748]], "relaxed_in": "r²SCAN+rVV10", "starting_structure": "a calculated one from the Alexandria database"}, "values": {"has_imaginary_modes": false, "highest_frequency_cm-1": 276, "optical_frequencies_at_gamma_cm-1": [36, 37, 42, 44, 54, 56, 58, 59, 65, 66, 69, 72, 72, 75, 76, 84, 89, 94, 98, 99, 99, 103, 103, 113, 115, 119, 120, 127, 128, 128, 133, 139, 141, 145, 149, 151, 151, 153, 159, 170, 175, 184, 186, 193, 196, 215, 217, 228, 230, 264, 275], "highest_longitudinal_frequency_at_gamma_cm-1": 276, "frequencies_at_zone_boundary_cm-1": {"q = (0, 0, 1/2)": [23, 23, 32, 32, 44, 44, 49, 49, 51, 51, 64, 64, 67, 67, 68, 68, 81, 81, 82, 82, 93, 93, 95, 95, 112, 112, 115, 115, 117, 117, 125, 125, 131, 131, 140, 140, 150, 150, 153, 153, 164, 164, 180, 180, 184, 184, 196, 196, 216, 216, 232, 232, 273, 273], "q = (1, 0, 0) ≡ (0, 1, 0)": [29, 29, 29, 36, 36, 47, 50, 53, 54, 57, 63, 64, 64, 69, 70, 72, 74, 74, 75, 83, 89, 91, 98, 100, 106, 111, 112, 113, 121, 123, 124, 131, 131, 134, 138, 146, 148, 150, 151, 153, 161, 164, 169, 178, 186, 188, 195, 198, 215, 217, 230, 242, 268, 272], "q = (1, 0, 1/2) ≡ (0, 1, 1/2)": [32, 32, 40, 40, 42, 42, 46, 46, 58, 58, 63, 63, 66, 66, 70, 70, 80, 80, 80, 80, 89, 89, 93, 93, 112, 112, 114, 114, 117, 117, 127, 127, 131, 131, 141, 141, 150, 150, 152, 152, 165, 165, 175, 175, 186, 186, 198, 198, 216, 216, 235, 235, 271, 271], "q = (1/2, 1/2, 0)": [34, 34, 48, 49, 56, 57, 63, 65, 69, 70, 72, 74, 78, 81, 82, 82, 83, 94, 102, 102, 106, 108, 115, 118, 118, 124, 125, 129, 130, 135, 135, 137, 140, 144, 149, 150, 153, 153, 155, 156, 164, 168, 174, 176, 182, 182, 190, 198, 214, 217, 225, 228, 246, 251], "q = (1/2, 1/2, 1/2)": [35, 35, 49, 49, 56, 56, 63, 63, 69, 69, 76, 76, 78, 78, 80, 80, 91, 91, 102, 102, 107, 107, 115, 115, 121, 121, 124, 124, 134, 134, 136, 136, 145, 145, 147, 147, 153, 153, 157, 157, 166, 166, 174, 174, 182, 182, 193, 193, 215, 215, 228, 228, 248, 248]}, "dispersion_cm-1": {"(ζ, 0, 0)": {"ζ = 0": [0, 0, 0, 36, 37, 42, 44, 54, 56, 58, 59, 66, 66, 69, 72, 73, 75, 77, 84, 89, 94, 98, 99, 100, 103, 103, 114, 115, 119, 120, 127, 128, 128, 139, 140, 141, 145, 151, 151, 153, 159, 170, 175, 182, 184, 186, 193, 196, 215, 228, 230, 236, 264, 275], "ζ = 1/2*": [34, 34, 49, 49, 56, 58, 63, 65, 69, 69, 72, 75, 78, 81, 82, 82, 83, 94, 101, 104, 105, 109, 114, 116, 121, 122, 127, 128, 132, 132, 136, 137, 140, 144, 150, 151, 151, 154, 155, 155, 164, 168, 174, 176, 181, 182, 190, 198, 214, 217, 225, 228, 246, 251], "ζ = 1": [29, 29, 29, 36, 36, 47, 50, 53, 54, 57, 63, 64, 64, 69, 70, 72, 74, 74, 75, 83, 89, 91, 98, 100, 106, 111, 112, 113, 121, 123, 124, 131, 131, 134, 138, 146, 148, 150, 151, 153, 161, 164, 169, 178, 186, 188, 195, 198, 215, 217, 230, 242, 268, 272]}, "(0, ζ, 0)": {"ζ = 0": [0, 0, 0, 36, 38, 42, 44, 54, 56, 58, 59, 65, 66, 69, 72, 75, 76, 77, 84, 89, 97, 98, 99, 101, 103, 103, 113, 115, 119, 120, 128, 128, 130, 133, 141, 145, 149, 150, 151, 153, 157, 165, 170, 178, 184, 192, 194, 196, 215, 217, 228, 243, 264, 276], "ζ = 1/2*": [16, 18, 30, 34, 38, 40, 46, 54, 56, 56, 60, 65, 65, 69, 72, 73, 74, 76, 81, 89, 90, 95, 99, 101, 104, 107, 113, 114, 120, 121, 127, 129, 133, 134, 137, 145, 148, 151, 151, 152, 159, 166, 168, 178, 185, 190, 193, 197, 215, 217, 229, 243, 265, 275], "ζ = 1": [29, 29, 29, 36, 36, 47, 50, 53, 54, 57, 63, 64, 64, 69, 70, 72, 74, 74, 75, 83, 89, 91, 98, 100, 106, 111, 112, 113, 121, 123, 124, 131, 131, 134, 138, 146, 148, 150, 151, 153, 161, 164, 169, 178, 186, 188, 195, 198, 215, 217, 230, 242, 268, 272]}, "(0, 0, ζ)": {"ζ = 0": [0, 0, 0, 36, 37, 42, 44, 54, 56, 59, 59, 65, 66, 69, 72, 73, 75, 77, 86, 89, 94, 98, 99, 99, 103, 105, 113, 115, 119, 120, 127, 128, 128, 133, 139, 143, 149, 151, 151, 152, 159, 166, 175, 180, 186, 187, 193, 199, 215, 217, 230, 233, 272, 275], "ζ = 1/4*": [12, 17, 26, 33, 40, 42, 46, 49, 54, 57, 59, 65, 67, 68, 71, 73, 78, 79, 85, 86, 89, 95, 97, 97, 107, 109, 114, 115, 118, 120, 126, 126, 129, 133, 139, 142, 149, 150, 152, 153, 161, 166, 177, 181, 185, 186, 194, 198, 216, 217, 230, 233, 272, 274], "ζ = 1/2": [23, 23, 32, 32, 44, 44, 49, 49, 51, 51, 64, 64, 67, 67, 68, 68, 81, 81, 82, 82, 93, 93, 95, 95, 112, 112, 115, 115, 117, 117, 125, 125, 131, 131, 140, 140, 150, 150, 153, 153, 164, 164, 180, 180, 184, 184, 196, 196, 216, 216, 232, 232, 273, 273]}}, "density_of_states": {"bin_width_cm-1": 20, "percent_of_modes": [0, 4, 11, 13, 10, 13, 12, 12, 8, 6, 3, 4, 2, 1]}, "mean_frequency_cm-1": 124, "mean_frequency_by_element_cm-1": {"Ag": 66, "La": 102, "Ga": 168, "Se": 136}, "debye_temperature_of_the_mean_frequency_K": 239, "widest_gap_cm-1": 15, "branch_groups": [{"branches": 48, "range_cm-1": [0, 199], "kinetic_energy_percent": {"Se": 57, "La": 25, "Ag": 12}}, {"branches": 6, "range_cm-1": [214, 276], "kinetic_energy_percent": {"Ga": 52, "Se": 47}}], "zero_point_energy_meV_per_atom": 23.1, "vibrational_free_energy_meV_per_atom": {"50 K": 22, "100 K": 16, "200 K": -10, "298 K": -48, "600 K": -207, "1000 K": -477}, "vibrational_entropy_J_per_K_mol_atoms": {"50 K": 6.6, "100 K": 17.1, "200 K": 31.8, "298 K": 41.3, "600 K": 58.4, "1000 K": 71.0}, "isochoric_heat_capacity_J_per_K_mol_atoms": {"50 K": 11.0, "100 K": 18.9, "200 K": 23.1, "298 K": 24.1, "600 K": 24.7, "1000 K": 24.9}, "isochoric_specific_heat_at_298_K_J_per_g_K": 0.255, "mean_on_site_force_constant_N_per_m": {"Ag": 36, "La": 99, "Ga": 140, "Se": 99}, "rms_displacement_along_one_axis_at_298_K_Å": {"Ag": 0.163, "La": 0.099, "Ga": 0.102, "Se": 0.101}, "rms_displacement_along_one_axis_at_0_K_Å": {"Ag": 0.054, "La": 0.038, "Ga": 0.044, "Se": 0.044}, "rms_displacement_by_axis_at_298_K_Å": {"Ag": {"a": 0.145, "b": 0.153, "c": 0.187}, "La": {"a": 0.081, "b": 0.115, "c": 0.099}, "Ga": {"a": 0.094, "b": 0.115, "c": 0.095}, "Se": {"a": 0.099, "b": 0.105, "c": 0.1}}}, "ground_state": {"method": "r²SCAN+rVV10", "program": "dft", "energy_above_hull_meV_per_atom": 25, "magnetic_order": "none"}, "notes_on_the_results": {"notes": ["The zone's boundary is listed only where a wave doubles the cell. The softest mode there has 40% of its kinetic energy on Se, 37% on La and 15% on Ag, and moves the atoms mostly along b."]}, "run_times": {"this_property": ["r²SCAN+rVV10 single point, 145 runs: from 19 s (18 atoms, 80 k-points) to 4.3 min (36 atoms, 40 k-points) on 16 vCPUs, summing to 3.6 h.", "r²SCAN DFPT permittivity and Born charges with their ground state (18 atoms, 81 k-points, further k-points of its own for the field's response): 3.8 min on 16 vCPUs (Intel Xeon).", "phonopy, phonon spectrum and thermal properties from given force constants (18 atoms): 3 s on 4 vCPUs (AMD EPYC).", "phonopy, phonon density of states from given force constants (18 atoms): 2 s on 4 vCPUs (AMD EPYC).", "phonopy, phonon dispersion from given force constants (18 atoms): 2 s on 4 vCPUs (AMD EPYC).", "Together these used 58 vCPU-hours."]}}